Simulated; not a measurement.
{"formula": "ZnZrNb2O8", "space_group": "P2", "property": "Pockels effect", "method": {"name": "r²SCAN perturbation theory for χ⁽²⁾, the Raman tensors, the Born charges and the vibrations at Γ, in a clamped cell at 0 K and at low optical frequency", "program": "The DFT code, with our own scripts for combining those by Veithen, Gonze and Ghosez's formula", "known_error": "In our tests on ten bulk crystals with gaps over 1.5 eV in r²SCAN, a main entry was typically 16% from the measured one and 0.6 to 1.3 times it, but three or four times off against films of AlN and GaN, and other entries were rougher."}, "notes": ["r is in Voigt's notation, with x along a, y along b and z normal to both. Symmetry gives the entries that aren't listed, and all change sign in the inverted crystal.", "Each largest value is over all polarisations of the light and directions of the field. The field's sense, which isn't given, is the one that makes r positive, and its parts' signs follow that.", "A field E changes the refractive index n by −n³rE/2.", "The electrons' and the ions' parts are given for the six largest entries only.", "r²SCAN can make the gap of an oxide of Zn far too narrow and the electrons' response too large, as in our tests it made ZnO's d₃₃ three times what Zu et al. (arXiv:2304.14532) measured.", "The remaining notes are on the crystal's structure and ground state.", "In a wide-gap oxide of Ti, V, Nb, Ta, Mo or W, the gap in r²SCAN is typically 0 to 15% below the measured edge of absorption, by our tests."], "values": {"largest_r_pm_per_V": 3.22, "largest_n3r_pm_per_V": 36.9, "largest_n3r_over_the_permittivity_along_the_field_pm_per_V": 0.99, "of_the_largest_r": {"light_polarised": "at θ = 62° from z and φ = 55° from x", "field": "at θ = 11° from z and φ = −59° from x", "electrons_part_pm_per_V": 0.04, "ions_part_pm_per_V": 3.17, "clamped_permittivity_along_the_field": 41.6, "vibrations_that_give_most": [{"frequency_cm-1": 107, "part_pm_per_V": 2.72, "kinetic_energy": "47% on Nb, 23% on Zr, 19% on Zn and 11% on O"}, {"frequency_cm-1": 173, "part_pm_per_V": 1.99, "kinetic_energy": "45% on Zn, 33% on O and 17% on Nb"}]}, "of_the_largest_n3r_over_the_permittivity": {"light_polarised": "at θ = 56° from z and φ = 63° from x", "field": "at θ = 39° from z and φ = −115° from x", "refractive_index": 2.249, "r_pm_per_V": 2.76, "electrons_part_pm_per_V": 0.08, "ions_part_pm_per_V": 2.68, "clamped_permittivity_along_the_field": 31.6, "vibrations_that_give_most": [{"frequency_cm-1": 107, "part_pm_per_V": 1.66, "kinetic_energy": "47% on Nb, 23% on Zr, 19% on Zn and 11% on O"}, {"frequency_cm-1": 173, "part_pm_per_V": 1.35, "kinetic_energy": "45% on Zn, 33% on O and 17% on Nb"}]}, "r_pm_per_V": {"r43": -2.25, "r63": -2.22, "r22": 1.37, "r61": -1.33, "r41": 0.96, "r12": -0.37, "r52": -0.17, "r32": -0.09}, "electrons_parts_pm_per_V": {"r43": -0.04, "r63": 0.03, "r22": 0.35, "r61": -0.25, "r41": 0.03, "r12": -0.22}, "ions_parts_pm_per_V": {"r43": -2.21, "r63": -2.25, "r22": 1.02, "r61": -1.08, "r41": 0.93, "r12": -0.14}, "refractive_indices_for_light_polarised": {"along b": 2.186, "at θ = 54° from z and φ = 180° from x": 2.273, "at θ = 36° from z and φ = 0° from x": 2.332}}, "structure": {"cell": {"a": 4.822, "b": 5.733, "c": 5.06, "beta": 91.12}, "sites": [["Zn", "1a", 0, 0, 0], ["Zr", "1b", 0, 0.3766, 0.5], ["Nb", "1c", 0.5, 0.5244, 0], ["Nb", "1d", 0.5, 0.8899, 0.5], ["O", "2e", 0.233, 0.0843, 0.3406], ["O", "2e", 0.2424, 0.3191, 0.838], ["O", "2e", 0.2771, 0.5901, 0.3168], ["O", "2e", 0.285, 0.8039, 0.8114]], "relaxed_in": "r²SCAN", "starting_structure": "a calculated one from the Materials Project"}, "ground_state": {"method": "r²SCAN", "program": "dft", "energy_above_hull_meV_per_atom": 17, "magnetic_order": "none"}, "notes_on_the_results": {"notes": ["The electrons' response keeps r²SCAN's own gap, which is about 3.8 eV on its k-mesh, though a mesh can miss the band edges. The cell is clamped, as above its acoustic resonances, so the part that a piezoelectric strain adds is left out.", "The product n³r is largest for about the same light and field as r."]}, "run_times": {"this_property": ["r²SCAN DFPT Raman tensors and χ⁽²⁾ with their ground state (12 atoms, 36 k-points, 4×4×4 k-mesh for the density and further k-points of its own for the field's response): 35 s on 16 vCPUs (AMD EPYC).", "r²SCAN DFPT Γ-point phonons, permittivity and Born charges with their ground state (12 atoms, 72 k-points, further k-points of its own for the field's response): 29 s on 16 vCPUs (AMD EPYC).", "Together these used 17 vCPU-minutes."]}}